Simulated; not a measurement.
{"formula": "YPaS4", "space_group": "C2/m", "property": "phonon spectrum", "method": {"name": "harmonic phonons by finite displacements in r²SCAN+rVV10", "program": "The DFT code for the forces and phonopy 4.13 for the interpolation, with our own scripts for the force constants and sums", "known_error": "In our tests of r²SCAN on insulators without moments, the highest optical frequency at Γ, without any longitudinal shift, was typically 1.3% from the measured one (91 crystals) and the entropy at 298 K 1.2% (62), with nine in ten within about 6 and 4%, but one soft polar mode was 30% too low."}, "notes": ["The force constants are from frozen waves at 6 distinct wavevectors, on a superlattice that is at least 8 Å across.", "The LO–TO splitting is from Born charges and ε∞ found by perturbation theory with r²SCAN.", "The optical frequencies at Γ are without the shift of the longitudinal modes.", "The sums over the modes are given whether or not the crystal survives to each temperature, and leave out anharmonicity and thermal expansion.", "An instability between the calculated wavevectors could be missed, as could a weak one to a uniform strain.", "The Debye temperature is that of a Debye spectrum with the same mean frequency, and can lie far from the usual one, which rests on the sound waves.", "The dispersion's lines are in the reciprocal axes of the conventional cell, and run from Γ up to the wave that doubles the primitive cell. A point with * is interpolated, which is least sure for the lowest branches, and can make a real mode imaginary. At ζ = 0 the longitudinal modes have their shift for that direction. On a superlattice under 10 Å across, a low mode with * can be off by half or more, as one was in our test of HfVGe.", "Wavevectors q are in the reciprocal axes of the conventional cell.", "The vibrations are calculated without spin–orbit coupling, which can shift them with such heavy atoms.", "The remaining notes are on the crystal's structure and ground state.", "Few compounds of Pa have been made, so a missing competing phase is likelier than usual.", "The gap in r²SCAN+rVV10 is typically 20 to 30% too narrow, by our tests.", "With spin–orbit coupling a gap in r²SCAN+rVV10 is usually too narrow, so it needn't be nearer the real one than the gap without."], "caution": "Some of these results are doubtful; see the notes after them.", "structure": {"cell": {"a": 13.588, "b": 4.046, "c": 6.868, "beta": 121.12}, "sites": [["Y", "2a", 0, 0, 0], ["Pa", "2d", 0, 0.5, 0.5], ["S", "4i", 0.1202, 0, 0.7772], ["S", "4i", 0.3824, 0, 0.7013]], "relaxed_in": "r²SCAN+rVV10", "starting_structure": "a calculated one from the Alexandria database"}, "values": {"has_imaginary_modes": false, "highest_frequency_cm-1": 354, "optical_frequencies_at_gamma_cm-1": [56, 103, 159, 203, 211, 213, 214, 223, 227, 231, 257, 265, 272, 297, 326], "highest_longitudinal_frequency_at_gamma_cm-1": 354, "frequencies_at_zone_boundary_cm-1": {"q = (1, 0, 0)": [17, 20, 43, 55, 104, 162, 202, 208, 214, 216, 225, 228, 229, 249, 257, 286, 315, 325], "q = (1, 0, 1/2)": [33, 34, 57, 81, 91, 132, 205, 213, 214, 222, 228, 229, 249, 261, 270, 280, 335, 337], "q = (0, 0, 1/2)": [38, 41, 59, 84, 90, 133, 207, 211, 216, 218, 226, 231, 248, 258, 279, 287, 328, 330], "q = (1/2, 1/2, 0)": [43, 48, 101, 139, 143, 144, 197, 206, 209, 224, 231, 233, 257, 259, 278, 281, 295, 333], "q = (1/2, 1/2, 1/2)": [43, 57, 81, 111, 152, 162, 197, 202, 216, 226, 228, 239, 251, 253, 265, 280, 302, 336]}, "dispersion_cm-1": {"(ζ, 0, 0)": {"ζ = 0": [0, 0, 0, 56, 103, 159, 203, 211, 213, 214, 224, 227, 231, 257, 265, 278, 313, 326], "ζ = 1/4*": [7, 8, 17, 56, 103, 159, 203, 211, 213, 215, 224, 227, 231, 255, 264, 280, 313, 326], "ζ = 1/2*": [12, 14, 31, 55, 103, 160, 202, 209, 214, 215, 224, 227, 230, 253, 261, 283, 314, 326], "ζ = 3/4*": [16, 19, 40, 54, 104, 161, 202, 208, 214, 216, 224, 228, 230, 250, 258, 285, 315, 325], "ζ = 1": [17, 20, 43, 55, 104, 162, 202, 208, 214, 216, 225, 228, 229, 249, 257, 286, 315, 325]}, "(0, ζ, 0)": {"ζ = 0": [0, 0, 0, 56, 103, 159, 203, 211, 213, 221, 223, 231, 257, 265, 272, 297, 326, 338], "ζ = 1/4*": [37, 56, 61, 105, 134, 154, 197, 200, 213, 222, 234, 237, 248, 264, 267, 294, 309, 338], "ζ = 1/2*": [41, 50, 101, 139, 142, 144, 197, 205, 209, 224, 231, 232, 258, 259, 273, 284, 294, 333], "ζ = 3/4*": [43, 57, 65, 105, 132, 157, 199, 202, 215, 221, 235, 240, 245, 261, 274, 277, 303, 325], "ζ = 1": [17, 20, 43, 55, 104, 162, 202, 208, 214, 216, 225, 228, 229, 249, 257, 286, 315, 325]}, "(0, 0, ζ)": {"ζ = 0": [0, 0, 0, 56, 103, 159, 203, 211, 214, 222, 227, 231, 257, 265, 265, 289, 326, 331], "ζ = 1/8*": [12, 19, 32, 54, 101, 156, 203, 211, 214, 221, 227, 231, 254, 262, 270, 289, 327, 332], "ζ = 1/4*": [23, 37, 50, 61, 96, 148, 204, 211, 215, 220, 226, 231, 250, 261, 275, 288, 327, 331], "ζ = 3/8*": [32, 45, 52, 82, 89, 138, 206, 211, 216, 219, 226, 231, 248, 259, 278, 287, 328, 331], "ζ = 1/2": [38, 41, 59, 84, 90, 133, 207, 211, 216, 218, 226, 231, 248, 258, 279, 287, 328, 330]}}, "density_of_states": {"bin_width_cm-1": 20, "percent_of_modes": [0, 3, 11, 3, 4, 3, 3, 6, 0, 6, 11, 15, 10, 9, 5, 3, 6, 0]}, "mean_frequency_cm-1": 197, "mean_frequency_by_element_cm-1": {"Y": 143, "Pa": 114, "S": 231}, "debye_temperature_of_the_mean_frequency_K": 378, "widest_gap_cm-1": 24, "branch_groups": [{"branches": 6, "range_cm-1": [0, 162], "kinetic_energy_percent": {"Pa": 41, "Y": 34, "S": 25}}, {"branches": 12, "range_cm-1": [186, 354], "kinetic_energy_percent": {"S": 88}}], "zero_point_energy_meV_per_atom": 36.6, "vibrational_free_energy_meV_per_atom": {"50 K": 36, "100 K": 32, "200 K": 15, "298 K": -13, "600 K": -139, "1000 K": -366}, "vibrational_entropy_J_per_K_mol_atoms": {"50 K": 3.9, "100 K": 10.4, "200 K": 22.5, "298 K": 31.2, "600 K": 47.8, "1000 K": 60.4}, "isochoric_heat_capacity_J_per_K_mol_atoms": {"50 K": 5.9, "100 K": 13.5, "200 K": 20.7, "298 K": 22.9, "600 K": 24.4, "1000 K": 24.7}, "isochoric_specific_heat_at_298_K_J_per_g_K": 0.306, "mean_on_site_force_constant_N_per_m": {"Y": 139, "Pa": 275, "S": 109}, "rms_displacement_along_one_axis_at_298_K_Å": {"Y": 0.119, "Pa": 0.101, "S": 0.112}, "rms_displacement_along_one_axis_at_0_K_Å": {"Y": 0.045, "Pa": 0.033, "S": 0.053}, "rms_displacement_by_axis_at_298_K_Å": {"Y": {"a": 0.148, "b": 0.085, "c": 0.088}, "Pa": {"a": 0.123, "b": 0.071, "c": 0.085}, "S": {"a": 0.116, "b": 0.103, "c": 0.113}}}, "ground_state": {"method": "r²SCAN+rVV10", "program": "dft", "energy_above_hull_meV_per_atom": 53, "magnetic_order": "none"}, "notes_on_the_results": {"notes": ["The zone's boundary is listed only where a wave doubles the cell. The softest mode there has 52% of its kinetic energy on Pa, 28% on S and 20% on Y, and moves the atoms mostly along c.", "The displacements are rough, since they rest on long waves that slide layers, chains or molecules past one another."]}, "run_times": {"this_property": ["r²SCAN+rVV10 single point, 17 runs (6 atoms, 192 k-points): 21 to 37 s each on 4 vCPUs (Intel Xeon), summing to 9.2 min.", "r²SCAN+rVV10 single point, 41 runs (12 atoms, 96 k-points): 7 to 37 s each on 16 vCPUs, summing to 12 min.", "r²SCAN DFPT permittivity and Born charges with their ground state (6 atoms, 96 k-points, 384-point k-mesh for the field's response in a reduced basis, 896-point k-mesh for the sum of the electric susceptibility): 95 s on 16 vCPUs (Intel Xeon).", "phonopy, phonon spectrum and thermal properties from given force constants (6 atoms): 2 s on 4 vCPUs (Intel Xeon).", "phonopy, phonon density of states from given force constants (6 atoms): 2 s on 4 vCPUs (Intel Xeon).", "phonopy, phonon dispersion from given force constants (6 atoms): 1 s on 4 vCPUs (Intel Xeon).", "Together these used 4.2 vCPU-hours."]}}